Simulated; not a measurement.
{"formula": "MgGeN2", "space_group": "Cm", "property": "point defect", "of": {"defect": "Al on Mg's site", "site": ["Mg", "2a", 0, 0, 0]}, "method": {"name": "HSE06 supercell at one k-point, with the atoms held where r²SCAN left them after a search in PBEsol, and corrected for its size", "program": "VASP 6.6.1, with our DFT code for the band gap and the permittivities, and pydefect 0.10.1 for the correction"}, "notes": ["Charges from +1 to −1 were calculated, in a supercell of 80 atoms whose images lie 10.5 Å apart. There, at one mean-value k-point, away from Γ, VASP relaxed twelve defect structures with PBEsol, and then, with r²SCAN, the best at each charge that the defect held. A relaxation stops, often at its first step in the second functional, once it is predicted to gain under 4 meV more in the first or 8 meV in the second, and that gain is counted. One that runs out of steps may have up to 50 meV left. The size correction (after Kumagai and Oba) uses a static permittivity of 7.8 to 10.1 by axis. Of two sites it is on the one that is lowest at a charge of +1, by 0.17 eV in PBEsol. Its other charges were started only there, and on another site its levels may differ.", "Only the nearest neighbours are listed, so longer bonds may be left out.", "The remaining notes are on the crystal's structure and ground state.", "The gap in r²SCAN is typically 20 to 30% too narrow, by our tests."], "caution": "Some of these results are doubtful; see the notes after them.", "structure": {"cell": {"a": 10.547, "b": 3.149, "c": 5.738, "beta": 98.56}, "sites": [["Mg", "2a", 0, 0, 0], ["Mg", "2a", 0.2491, 0, 0.7536], ["Ge", "2a", 0.4955, 0, 0.5144], ["Ge", "2a", 0.7463, 0, 0.2661], ["N", "2a", 0.2004, 0, 0.0944], ["N", "2a", 0.4428, 0, 0.7956], ["N", "2a", 0.6728, 0, 0.5405], ["N", "2a", 0.9296, 0, 0.3325]], "relaxed_in": "r²SCAN", "starting_structure": "a calculated one from the Alexandria database"}, "values": {"host_band_gap_eV": 2.76, "stable_charges": [1, 0], "transition_levels": [{"charges": "+1/0", "above_valence_band_eV": 2.72, "below_conduction_band_eV": 0.04, "kind": "shallow donor"}]}, "ground_state": {"method": "r²SCAN", "program": "our DFT code", "energy_above_hull_meV_per_atom": 99, "magnetic_order": "none"}, "notes_on_the_results": {"notes": ["VASP then ran HSE06 on two of the defect's structures and on the perfect cell, with the atoms held. Those are the states that were stable in r²SCAN or might become so, and the hybrid hasn't tested any other charge. The valence-band top is the perfect cell's highest level, moved by r²SCAN's step from its k-point to the true top, and the gap of 2.8 eV is HSE06's by our DFT code.", "As the Fermi level rises through the gap, the defect's charge goes from +1 to 0. (+1/0) is shallow: no deeper state of its electron was found, and a hydrogen-like model with a calculated band mass of 0.24 free-electron masses binds it by roughly 0.041 eV. No negative state was found to be stable in the gap.", "Counting from the valence-band top, the study from r²SCAN's energies, in the same gap, has (+1/0) shallow, about 0.041 eV from the conduction-band bottom by a hydrogen-like model.", "At a charge of +1, it has 4 N at 1.85 to 2.02 Å, where Mg had 4 N at 2.00 to 2.15 Å.", "In HSE06 some of the charge is in a band at a charge of 0, so that state is left out.", "At a charge of −1 the extra electrons spread widely from each of the search's usual starting structures that settled in PBEsol, whose conduction band lies too low. So four distorted starting structures were relaxed again at a k-point where that band lies 0.42 eV higher. The lowest structure that kept those electrons localised was relaxed in r²SCAN at the usual k-point, and kept them there too.", "These further numbers aren't settled. A state at a charge of 0 isn't counted, since some of the charge is in a band. If it is counted, then by HSE06's own states, at +1 and 0, (+1/0) lies 0.45 eV inside the conduction band. The energy of so spread an electron depends on the cell. At its one k-point, the perfect crystal's lowest empty level lies 0.86 eV above the conduction-band bottom, and the electron gains up to 0.14 eV by exchange with itself.", "A shallow level's depth isn't the hybrid's own, since the model takes its mass and permittivity from the study in r²SCAN. HSE06 often makes so wide a gap too narrow, by a few tenths of an eV or, in the widest, by over 2 eV, so levels may lie further from one edge or both than is given, and one just inside the true gap may be missed.", "The remaining notes are on the crystal's structure and ground state.", "The crystal lies 99 meV per atom above another structure of this formula, one from the Materials Project in space group Pna2_1."], "on_the_method": {"known_error": "Twenty donors' levels were 0.13 eV from measured ones on average, but the eight deeper than 0.1 eV were 0.3 off and the worst 1.2."}}, "run_times": {"this_property": ["Our DFT code, r²SCAN single point (8 atoms, 96 k-points): 9 s on 4 vCPUs (Intel Xeon).", "Our DFT code, HSE06 single point with band energies (8 atoms, 96 k-points, bands at 2 k-points): 14 min on 16 vCPUs (Intel Xeon).", "Our DFT code, r²SCAN single point with band energies (8 atoms, 225 k-points, bands at 4 k-points): 12 s on 4 vCPUs (Intel Xeon).", "Our DFT code, r²SCAN DFPT Γ-point phonons, permittivity and Born charges with their ground state (8 atoms, 160 k-points, further k-points of its own for the field's response): 42 s on 16 vCPUs (Intel Xeon).", "pydefect, finite-size charge corrections, 17 runs: 2 to 3 s each on 4 vCPUs (AMD EPYC), summing to 35 s.", "Its runs, timed or not, include those on the perfect crystal, and the semilocal search for the defect's structures."]}}